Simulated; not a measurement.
{"material": "amorphous Si₉₂Al₈ oxynitride with 90% N", "family": "silicate glasses and oxynitrides", "design": {"base": "Si", "second": "Al", "second_percent": 8, "third": null, "third_percent": 0, "fourth": null, "fourth_percent": 0, "nitrogen": 90}, "nominal_atomic_percent": {"Al": 3.4, "N": 51.73, "O": 5.75, "Si": 39.12}, "method": "The learned potential PET-MAD-S 1.6 cooled 6 melts of about 100 atoms (starting temperature 3700 to 4300 K) at 82 to 94 K/ps, with its pressure corrected to DFT's, to 45% of their starting temperature, and then to 300 K in a few ps. r²SCAN+rVV10 then relaxed each glass's atoms and volume at 0 K. Springs kept the hot anions from pairing. So fast a quench leaves more disorder than a real glass has, and the composition may really crystallise or unmix. VASP then calculated the cells in r²SCAN+rVV10 at one k-point, without spin. A cell counts as relaxed if no force is over 0.15 eV/Å. A learned potential proposes how the ions follow a strain or a field, and directions in which it slides are pinned. That can leave one cell's modulus a fifth too high. The moduli are Voigt's averages, an upper bound. Neighbours are counted within 1.32 times the cation's usual distance to its three nearest anions, and their means are over the cations. The mean bond length averages each kind of bond's median. The formation energy is from the elements' crystals and molecules, whose runs had their own cutoff and k-meshes, with no correction. The electrons' responses are plain r²SCAN's. The spectrum is of independent electrons on a finer mesh, with the empty bands raised by HSE06's shift. Tauc's line is fitted where α is 30,000 to 200,000 per cm, and no gap is given where it ends well below the cells' lowest transitions. The index is at 633 nm, from ε∞ in a finite field, with that spectrum's dispersion.", "check_against_measurements": {"summary": "Against measurements on dense films and bulk glasses of oxides and oxynitrides, this method's mean error, and its root-mean-square error in a change, were: density 1% low and 5% (45 cases); Young's modulus 18% low and 21% (29 cases); index 1% high and 3% (34 cases); dielectric constant κ 3% low and 37% (76 cases); Tauc gap 13% low and 23% (31 cases, and 1 with no value). Over amorphous materials of all sorts, they were 1% high and 2% for 50 bond lengths, and 1% high and 13% for 53 coordination numbers. No formation energy or thermal conductivity was compared.", "properties": {"density": {"bar": "met", "least_change_taken_as_resolved": "12%"}, "Young's modulus": {"bar": "missed, with an error in a change of 21% (23% among films), against a bar of 11% and 64% for predicting no change", "least_change_taken_as_resolved": "26%"}, "refractive index": {"bar": "missed, with an error in a change of 4.1% among films, against a bar of 3.5% and 19% for predicting no change", "least_change_taken_as_resolved": "7%"}, "dielectric constant κ": {"bar": "missed, with an error in a change of 37% (45% among films), against a bar of 15% and 90% for predicting no change", "least_change_taken_as_resolved": "45%"}, "Tauc gap": {"bar": "missed, with an error in a change of 23%, against a bar of 9% and 39% for predicting no change", "least_change_taken_as_resolved": "26%"}, "mean bond length": {"bar": "missed, with an error in a change of 2.7% among films, against a bar of 2% and 22% for predicting no change", "least_change_taken_as_resolved": "4%"}, "mean coordination number": {"bar": "missed, with an error in a change of 13% (15% among films), against a bar of 10% and 69% for predicting no change", "least_change_taken_as_resolved": "17%"}}}, "density_g_per_cm3": {"mean": 3.016, "standard_error": 0.029, "cells": 6}, "youngs_modulus_gpa": {"mean": 243.139, "standard_error": 5.33, "cells": 6}, "refractive_index": {"mean": 2.007, "standard_error": 0.006, "cells": 4}, "static_dielectric_constant": {"mean": 8.521, "standard_error": 0.094, "cells": 4}, "tauc_gap_ev": {"mean": 4.693, "standard_error": 0.146, "cells": 4}, "mean_coordination": {"mean": 4.051, "standard_error": 0.013, "cells": 6}, "mean_bond_length_angstrom": {"mean": 1.745, "standard_error": 0.003, "cells": 6}, "formation_energy_ev_per_atom": {"mean": -1.249, "standard_error": 0.008, "cells": 6}, "reuss_lower_bound_on_youngs_modulus_gpa": 235.223, "neighbours": {"Al": {"N": {"number": 3.7, "median_distance_angstrom": 1.903}, "O": {"number": 0.5, "median_distance_angstrom": 1.797}}, "N": {"Al": {"number": 0.239, "median_distance_angstrom": 1.903}, "Si": {"number": 2.845, "median_distance_angstrom": 1.739}}, "O": {"Al": {"number": 0.286, "median_distance_angstrom": 1.797}, "Si": {"number": 1.914, "median_distance_angstrom": 1.653}}, "Si": {"N": {"number": 3.753, "median_distance_angstrom": 1.739}, "O": {"number": 0.285, "median_distance_angstrom": 1.653}}}, "spectrum": {"note": "Near and below the gap it includes the defect states that so fast a quench leaves.", "photon_energy_ev": [3.7, 4.2, 4.7, 5.2, 5.7, 6.2, 6.7, 7.2, 7.7], "epsilon_2": [0.0, 0.016, 0.06, 0.199, 0.48, 0.937, 1.46, 2.109, 2.698]}, "notes_on_the_results": {"remarks": ["HSE06's highest filled and lowest empty levels at Γ, which may be a defect's, lie 4.46, 4.59, 3.94, 4.20 eV apart in the cells. It puts the six levels on each side of the gap 0.91 eV further apart, on average, than r²SCAN does.", "Tauc's line is fitted to the cells' mean r²SCAN spectrum of independent electrons, raised by that much, where α is 30,000 to 200,000 cm⁻¹. α first reaches 10,000 cm⁻¹ at 4.95 eV and 100,000 cm⁻¹ at 6.10 eV.", "The cells' own indices are 2.022, 1.999, 1.995, 2.015, and those cells' mean density is 3.049 g/cm³."]}, "run_times": ["melt and quench on the learned potential PET-MAD-S 1.6 (with VASP's single points, to correct its pressure), 6 runs (99 to 101 atoms): 4,069 to 7,776 s each on 4 vCPUs (AMD EPYC, Intel Xeon).", "r²SCAN+rVV10 relaxation in VASP, 6 runs (99 to 101 atoms): 226 to 333 s each on 16 vCPUs (AMD EPYC, Intel Xeon).", "r²SCAN response to a field in VASP, 4 runs (99 to 101 atoms): 756 to 1,053 s each on 16 vCPUs (AMD EPYC, Intel Xeon).", "r²SCAN+rVV10 force constants in VASP, 4 runs (99 to 101 atoms): 404 to 623 s each on 16 vCPUs (AMD EPYC, Intel Xeon).", "r²SCAN+rVV10 elastic constants in VASP, 6 runs (99 to 101 atoms): 614 to 1,140 s each on 16 vCPUs (AMD EPYC).", "HSE06 levels in VASP, 4 runs (99 to 101 atoms): 87 to 235 s each on 16 vCPUs (AMD EPYC).", "r²SCAN optical spectrum in VASP, 4 runs (99 to 101 atoms): 284 to 1,011 s each on 16 vCPUs (AMD EPYC)."]}